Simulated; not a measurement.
{"formula": "Np2O2S", "space_group": "P-3m1", "property": "relaxed structure and formation energy", "method": {"name": "r²SCAN", "program": "dft", "known_error": "On compounds of Pa to Cm in our tests, with or without rVV10, it missed over 50 measured formation enthalpies by 0.07 to 0.08 eV per atom and 147 volumes by 2.2% on average."}, "notes": ["A learned potential took the relaxation's first steps, and DFT finished it. No distortion of lower symmetry was looked for, except any that an order of spins or orbitals brings, so the crystal may be unstable against one.", "The values with spin–orbit coupling rest on a further run, with no atom moved and the spins started along c. All the others leave it out. With Pa to Cm we haven't tested the coupling's effect on the formation energy against measurement, and it can differ much between functionals and between programs.", "The hull is built from a list of measured and predicted phases of these elements, in the same method. Most of those were relaxed by a learned potential and then loosely by DFT, which in a few left the potential's cell as it was.", "In our tests the cohesive energies of Th to Cm missed by up to 1 eV per atom.", "Our list of phases has no other structure of this formula, so none was compared.", "The relaxed crystal is itself among the listed phases, one from the Materials Project.", "A partly filled 5f shell has several states in r²SCAN, and a calculation can end in one that is up to 0.1 eV per atom above the lowest, with another gap and another ranking of the magnetic orders.", "The moments on neptunium are the spins alone, without the orbital moment, which opposes the spin and is usually as large or larger. The real moments on neptunium, and their order, may be quite different, or they may vanish.", "Neptunium has no stable isotope, so this crystal is radioactive.", "Its gap is called direct or indirect in the zone of the magnetic cell, which is twice as large as the crystal's primitive cell and folds its bands. r²SCAN puts the filled 5f levels of neptunium too high and the empty ones too low, so the real gap may be much wider than r²SCAN's, as it was by 1.5 to 2 eV in our tests of three dioxides.", "With spin–orbit coupling a gap in r²SCAN is usually too narrow, so it needn't be nearer the real one than the gap without.", "r²SCAN can choose the wrong magnetic order, or give one to a crystal that really has none."], "values": {"formation_energy_eV_per_atom": -3.15, "energy_above_hull_meV_per_atom": 0, "cohesive_energy_eV_per_atom": 6.62, "band_gap_eV": 0.94, "gap_is_direct": false, "least_direct_gap_eV": 0.99, "density_g_per_cm3": 9.79, "volume_Å3_per_atom": 18.26, "magnetic_order": "antiferromagnetic", "kind_of_order_is_decided_in_this_method": true, "net_moment_μB_per_formula_unit": 0.0, "formation_energy_with_spin_orbit_eV_per_atom": -3.079, "band_gap_with_spin_orbit_eV": 0.74, "dimensions_of_bonding": 3, "is_polar": false, "nearest_neighbours_Å": {"Np–O": 2.36, "Np–S": 2.96}, "neighbours": {"Np": "4 O (3 at 2.36 and 1 at 2.39 Å) and 3 S at 2.96 Å", "O": "4 Np (3 at 2.36 and 1 at 2.39 Å)", "S": "6 Np at 2.96 Å"}, "shortest_distances_of_other_pairs_Å": {"Np–Np": 3.79}, "lowest_mixture_of_other_formulas": [{"formula": "Np13O24", "space_group": "P1", "share_of_atoms": 0.617, "formation_energy_eV_per_atom": -3.628, "structure_is_by_analogy": true}, {"formula": "NpS", "space_group": "Fm-3m", "share_of_atoms": 0.3, "formation_energy_eV_per_atom": -2.067, "structure_is_from": "the Materials Project"}, {"formula": "Np2S3", "space_group": "Pnma", "share_of_atoms": 0.083, "formation_energy_eV_per_atom": -2.181, "structure_is_from": "the Materials Project"}], "energy_above_that_mixture_meV_per_atom": -111}, "structure": {"cell": {"a": 3.927, "c": 6.839}, "sites": [["Np", "2d", "1/3", "2/3", 0.2783], ["O", "2d", "1/3", "2/3", 0.6272], ["S", "1a", 0, 0, 0]], "relaxed_in": "r²SCAN", "before_relaxation": {"source": "a calculated one from the Materials Project", "space_group": "P-3m1", "cell": {"a": 3.989, "c": 6.662}, "sites": [["Np", "2d", "1/3", "2/3", 0.2779], ["O", "2d", "1/3", "2/3", 0.6268], ["S", "1a", 0, 0, 0]]}}, "notes_on_the_results": {"notes": ["Through its 4 O and 3 S, Np shares edges with 12 Np, and corners with 3 Np.", "The formation energy is relative to α-Np, O₂ molecules and orthorhombic S₈.", "In its magnetic order, a distortion strains the crystal by up to 0.5% and shifts atoms by up to 0.03 Å, which is averaged out in the structure that is given. Before that averaging, Np has 4 O (2 at 2.34 and 2 at 2.39 Å)."]}, "run_times": {"relaxation_and_ground_state": ["r²SCAN single point, 8 runs (spin-polarised): from 12 s (5 atoms, 144 k-points) to 39 s (5 atoms, 1,125 k-points) on 4 vCPUs (AMD EPYC), summing to 2.9 min.", "r²SCAN single point, 9 runs (10 atoms, spin-polarised): from 25 s (288 k-points, light settings) to 3.6 min (216 k-points) on 16 vCPUs (AMD EPYC), summing to 13 min.", "r²SCAN relaxation, 5 runs (spin-polarised): from 62 s (5 atoms, 576 k-points, 10 steps) to 5.8 min (10 atoms, 90 k-points, 7 steps) on 16 vCPUs (AMD EPYC), summing to 11 min.", "r²SCAN relaxation, with its SCF unconverged (10 atoms, 90 k-points, spin-polarised): 53 s on 16 vCPUs (AMD EPYC).", "r²SCAN single point with band energies, 4 runs (10 atoms, 216 k-points, spin-polarised): from 45 s (bands at 40 k-points) to 57 s (bands at 196 k-points) on 16 vCPUs (AMD EPYC), summing to 3.3 min.", "r²SCAN single point with band energies (10 atoms, 72 k-points, bands at 15 k-points, spin-polarised): 2.2 min on 4 vCPUs (AMD EPYC).", "r²SCAN+SOC single point with band energies, 2 runs (10 atoms, 72 k-points): 8.0 min (bands at 15 k-points) and 9.8 min (with a search for the band edges over many further k-points) on 16 vCPUs (AMD EPYC).", "Together these used 12 vCPU-hours."]}}